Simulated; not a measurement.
{"material": "amorphous Ca₀.₉Sc₀.₁O₁.₀₅ on 4H-SiC", "family": "amorphous insulators on GaN and silicon carbide", "design": {"channel": "4H-SiC", "host": "Ca", "guest": "Sc", "share": 0.1, "nitrogen": 0}, "what": "one cell of amorphous Ca₀.₉Sc₀.₁O₁.₀₅", "formula": "Ca50Sc6O59", "method": "Quenched from the melt with the learned potential PET-MAD, which also gave the vibrations, and relaxed with its cell in r²SCAN (our DFT code). The gap with vibrations is from one snapshot, so its difference from the gap at rest is noisy. A gap is at Γ. It passes over one filled level for every 20 anions, and up to as many empty ones that are spread over fewer than ten atoms. The optical permittivity is from r²SCAN in VASP.", "check_against_measurements": {"summary": "Barriers for holes were compared with 18 photoemission values from three groups, mostly of simple oxides on GaN. A change of insulator within one group's values was 0.63 eV off, against 1.03 eV for predicting no change, but among the metal oxides alone it was hardly better than predicting no change. Barriers for electrons failed the same check (1.6 eV off, no better than no change), and oxynitrides, the interface's own dipole and the other properties are unchecked.", "properties": {"barrier for holes": {"bar": "missed, with an error in a change of 0.63 eV, where 0.5 was allowed and predicting no change gives 1.03", "least_change_taken_as_resolved": "0.65 eV"}}, "failed": {"barrier for electrons": "an error in a change of 1.63 eV, against a bar of 0.50 and 1.60 for predicting no change"}}, "known_limit": "Against 12 measured cases on GaN and SiC, ten of this method's conduction edges were within about 0.8 eV, as often high as low. MgO's was about 3 eV too low, and that of an oxide of Al and Ti 1.5 eV too high. So a change in the barrier for electrons between insulators was no better than predicting none.", "caveats": ["By our own rule, a cell is partly crystallised if its cations' strongest Bragg peak is over half a perfect crystal's. Glassy ones have 0.15 to 0.4 of it, and some lie between.", "The hybrid's gaps of these glasses can miss those of real films by about 2 eV either way. Silica's is 9.9 eV against a measured 8.9 (Afanas'ev and Stesmans, 2000), and MgO's barriers on GaN are 2.3 eV for holes and 0.1 for electrons, against a measured 1.2 and 2.8 (Supardan and colleagues, 2019)."], "quench_ps": 13.8, "partly_crystallised": false, "gap_ev": {"r2scan": 2.901, "hse06": 3.729, "dielectric_dependent_pbe0": 4.96, "dielectric_dependent_pbe0_with_vibrations": 4.838}, "cations": {"Ca": {"anions_around": 5.22, "median_bond_angstrom": 2.349}, "Sc": {"anions_around": 5.167, "median_bond_angstrom": 2.083}}, "largest_force_left_ev_angstrom": 0.063, "structure_from_learned_potential": {"lattice_angstrom": [[12.494, 0.0, 0.0], [0.0, 12.494, 0.0], [0.0, 0.0, 12.494]], "sites_fractional": [["O", 0.8488, 0.7005, 0.0371], ["O", 0.7128, 0.5356, 0.7591], ["Ca", 0.0979, 0.605, 0.5455], ["O", 0.0066, 0.4491, 0.6147], ["Ca", 0.8984, 0.1033, 0.1863], ["Ca", 0.1442, 0.0627, 0.2781], ["Ca", 0.9678, 0.5401, 0.1048], ["Ca", 0.6737, 0.3686, 0.8278], ["O", 0.3811, 0.673, 0.0047], ["Ca", 0.7264, 0.1491, 0.3392], ["O", 0.0569, 0.3913, 0.0341], ["Ca", 0.7361, 0.2403, 0.6074], ["Ca", 0.105, 0.9996, 0.0466], ["O", 0.3293, 0.8677, 0.3425], ["Ca", 0.4451, 0.2466, 0.6234], ["Ca", 0.2125, 0.7233, 0.1067], ["Ca", 0.9548, 0.4106, 0.8723], ["O", 0.0114, 0.9609, 0.1948], ["O", 0.8241, 0.7896, 0.2502], ["Ca", 0.4963, 0.6669, 0.1437], ["O", 0.4125, 0.0956, 0.5353], ["Ca", 0.4298, 0.4266, 0.2744], ["Sc", 0.324, 0.215, 0.1537], ["Ca", 0.4826, 0.3322, 0.0008], ["Sc", 0.4057, 0.5812, 0.8756], ["O", 0.8127, 0.5457, 0.2239], ["Ca", 0.8179, 0.2496, 0.0068], ["Ca", 0.4098, 0.97, 0.2168], ["O", 0.105, 0.6247, 0.0063], ["O", 0.2096, 0.554, 0.6658], ["O", 0.3055, 0.2858, 0.9943], ["O", 0.1046, 0.9664, 0.4344], ["O", 0.6002, 0.3568, 0.6382], ["Ca", 0.2846, 0.7347, 0.6624], ["O", 0.4256, 0.6503, 0.7346], ["O", 0.2474, 0.9354, 0.6394], ["O", 0.3688, 0.1659, 0.7651], ["O", 0.2702, 0.6807, 0.485], ["O", 0.7551, 0.0143, 0.1265], ["Ca", 0.9412, 0.8926, 0.3495], ["Ca", 0.8254, 0.3993, 0.3383], ["Ca", 0.4155, 0.7145, 0.3769], ["Ca", 0.1201, 0.2329, 0.9612], ["Ca", 0.7617, 0.5882, 0.9218], ["O", 0.7984, 0.2666, 0.205], ["O", 0.9894, 0.9019, 0.9399], ["Sc", 0.7455, 0.671, 0.1648], ["O", 0.8047, 0.5553, 0.462], ["Ca", 0.9668, 0.0495, 0.8487], ["O", 0.6417, 0.2652, 0.9878], ["Ca", 0.2449, 0.2742, 0.417], ["Ca", 0.1323, 0.5875, 0.82], ["Ca", 0.9323, 0.64, 0.3418], ["O", 0.1547, 0.0713, 0.872], ["O", 0.4785, 0.293, 0.1741], ["O", 0.1235, 0.761, 0.7538], ["O", 0.6136, 0.695, 0.2918], ["O", 0.0055, 0.4559, 0.2955], ["Ca", 0.6621, 0.8996, 0.2395], ["Ca", 0.2001, 0.8932, 0.8502], ["O", 0.5758, 0.0524, 0.2823], ["Ca", 0.9896, 0.1161, 0.4765], ["O", 0.4262, 0.3419, 0.4371], ["Ca", 0.2875, 0.9914, 0.4664], ["O", 0.1012, 0.6765, 0.255], ["O", 0.4954, 0.4446, 0.8565], ["O", 0.6395, 0.5832, 0.0727], ["O", 0.0734, 0.2122, 0.345], ["Ca", 0.1843, 0.1289, 0.6985], ["O", 0.1711, 0.1573, 0.1241], ["O", 0.274, 0.5008, 0.8852], ["O", 0.3776, 0.9336, 0.8453], ["Ca", 0.3352, 0.092, 0.9263], ["Ca", 0.0695, 0.8912, 0.6071], ["O", 0.8753, 0.2688, 0.5053], ["O", 0.1872, 0.4483, 0.4673], ["Ca", 0.4091, 0.0024, 0.6918], ["O", 0.1284, 0.2466, 0.5644], ["O", 0.3228, 0.3668, 0.6437], ["O", 0.3616, 0.5958, 0.2529], ["Ca", 0.1904, 0.5284, 0.3062], ["Ca", 0.2212, 0.4616, 0.0444], ["Ca", 0.9849, 0.7291, 0.9095], ["Ca", 0.5961, 0.1288, 0.1123], ["Ca", 0.1667, 0.7901, 0.377], ["Ca", 0.0758, 0.3093, 0.1982], ["Ca", 0.9721, 0.2607, 0.6709], ["O", 0.5186, 0.8477, 0.1393], ["O", 0.314, 0.1279, 0.3072], ["O", 0.2533, 0.3686, 0.224], ["Ca", 0.4782, 0.1622, 0.3809], ["Ca", 0.8539, 0.5421, 0.6528], ["O", 0.0057, 0.0646, 0.6668], ["O", 0.9387, 0.5786, 0.819], ["Ca", 0.5583, 0.5355, 0.6842], ["O", 0.5366, 0.5531, 0.496], ["O", 0.8304, 0.2821, 0.7781], ["Sc", 0.1649, 0.3942, 0.6412], ["Sc", 0.6618, 0.5844, 0.3944], ["O", 0.9611, 0.1449, 0.0042], ["Ca", 0.3205, 0.3431, 0.8193], ["Ca", 0.024, 0.3617, 0.4508], ["O", 0.8612, 0.0453, 0.369], ["O", 0.0115, 0.7519, 0.4766], ["Sc", 0.5748, 0.3798, 0.4739], ["Ca", 0.8799, 0.8784, 0.0895], ["O", 0.6358, 0.4375, 0.3316], ["O", 0.1167, 0.3159, 0.785], ["Ca", 0.4185, 0.8494, 0.9896], ["Ca", 0.3439, 0.5133, 0.542], ["Ca", 0.697, 0.4187, 0.1328], ["O", 0.4185, 0.095, 0.0829], ["O", 0.6299, 0.2297, 0.4634], ["O", 0.2458, 0.8855, 0.038], ["O", 0.8171, 0.4307, 0.9879]]}, "structure_after_r2scan": {"lattice_angstrom": [[12.393, 0.018, 0.015], [0.018, 12.441, 0.166], [0.015, 0.166, 12.527]], "sites_fractional": [["O", 0.8444, 0.6999, 0.031], ["O", 0.7104, 0.5403, 0.7547], ["Ca", 0.0993, 0.6067, 0.5444], ["O", 0.0041, 0.4481, 0.6098], ["Ca", 0.8962, 0.0938, 0.1904], ["Ca", 0.1509, 0.0612, 0.2801], ["Ca", 0.9509, 0.5315, 0.0896], ["Ca", 0.6793, 0.3712, 0.8334], ["O", 0.3699, 0.6669, 0.021], ["Ca", 0.7316, 0.1508, 0.3564], ["O", 0.0439, 0.385, 0.0261], ["Ca", 0.7369, 0.2471, 0.6127], ["Ca", 0.1048, 0.0018, 0.0485], ["O", 0.3348, 0.8765, 0.3435], ["Ca", 0.4482, 0.2462, 0.6288], ["Ca", 0.2028, 0.7278, 0.1031], ["Ca", 0.9481, 0.4137, 0.8583], ["O", 0.0176, 0.9566, 0.1992], ["O", 0.8282, 0.7807, 0.2489], ["Ca", 0.4892, 0.6711, 0.1554], ["O", 0.4077, 0.0966, 0.5428], ["Ca", 0.4295, 0.4298, 0.2713], ["Sc", 0.3223, 0.2261, 0.15], ["Ca", 0.4828, 0.2891, 0.9818], ["Sc", 0.4158, 0.5754, 0.896], ["O", 0.805, 0.5422, 0.2158], ["Ca", 0.8308, 0.262, 0.0186], ["Ca", 0.4116, 0.9787, 0.2109], ["O", 0.098, 0.6222, 0.005], ["O", 0.2128, 0.5514, 0.6644], ["O", 0.2956, 0.2896, 0.9912], ["O", 0.1092, 0.9652, 0.439], ["O", 0.5989, 0.3601, 0.6403], ["Ca", 0.2916, 0.7258, 0.6739], ["O", 0.4359, 0.6573, 0.7615], ["O", 0.2469, 0.9416, 0.6512], ["O", 0.3773, 0.1676, 0.7772], ["O", 0.2773, 0.6926, 0.497], ["O", 0.76, 0.9996, 0.1273], ["Ca", 0.9438, 0.8852, 0.3526], ["Ca", 0.8196, 0.3977, 0.3252], ["Ca", 0.4208, 0.7214, 0.3863], ["Ca", 0.1188, 0.2339, 0.9567], ["Ca", 0.7493, 0.5973, 0.9159], ["O", 0.7911, 0.2579, 0.2051], ["O", 0.9971, 0.8989, 0.9412], ["Sc", 0.7405, 0.6708, 0.1594], ["O", 0.8053, 0.5526, 0.456], ["Ca", 0.9662, 0.0498, 0.852], ["O", 0.6562, 0.2554, 0.9856], ["Ca", 0.2448, 0.2736, 0.4151], ["Ca", 0.1319, 0.5852, 0.8173], ["Ca", 0.9326, 0.6368, 0.3319], ["O", 0.1531, 0.0725, 0.8721], ["O", 0.4897, 0.3279, 0.1499], ["O", 0.1253, 0.76, 0.7562], ["O", 0.6134, 0.6997, 0.2929], ["O", 0.0025, 0.4532, 0.2849], ["Ca", 0.6632, 0.8948, 0.2448], ["Ca", 0.1987, 0.8946, 0.8494], ["O", 0.5827, 0.0543, 0.2866], ["Ca", 0.9914, 0.1123, 0.4763], ["O", 0.4244, 0.3409, 0.4336], ["Ca", 0.2895, 0.9861, 0.4758], ["O", 0.1042, 0.683, 0.2579], ["O", 0.4969, 0.4348, 0.862], ["O", 0.6276, 0.5939, 0.0676], ["O", 0.0746, 0.2101, 0.3432], ["Ca", 0.1872, 0.1277, 0.6987], ["O", 0.1767, 0.1553, 0.1228], ["O", 0.2772, 0.5066, 0.8852], ["O", 0.3785, 0.9323, 0.8508], ["Ca", 0.3306, 0.0841, 0.9357], ["Ca", 0.0721, 0.8881, 0.6112], ["O", 0.8718, 0.2617, 0.4986], ["O", 0.1834, 0.4519, 0.4609], ["Ca", 0.4127, 0.0038, 0.7009], ["O", 0.1282, 0.2459, 0.5613], ["O", 0.3241, 0.3663, 0.639], ["O", 0.3631, 0.598, 0.2753], ["Ca", 0.1865, 0.5275, 0.2969], ["Ca", 0.2149, 0.461, 0.0393], ["Ca", 0.9827, 0.7288, 0.9027], ["Ca", 0.6187, 0.1221, 0.1151], ["Ca", 0.1725, 0.7918, 0.3777], ["Ca", 0.0737, 0.3068, 0.1948], ["Ca", 0.9736, 0.257, 0.6666], ["O", 0.518, 0.8534, 0.139], ["O", 0.3201, 0.1365, 0.303], ["O", 0.2512, 0.3706, 0.2174], ["Ca", 0.4796, 0.157, 0.3892], ["Ca", 0.8512, 0.546, 0.6451], ["O", 0.0051, 0.063, 0.6696], ["O", 0.9383, 0.5839, 0.8083], ["Ca", 0.5511, 0.5338, 0.6887], ["O", 0.5359, 0.5548, 0.4984], ["O", 0.833, 0.2886, 0.7712], ["Sc", 0.1639, 0.3931, 0.6366], ["Sc", 0.661, 0.5835, 0.3932], ["O", 0.9621, 0.1401, 0.0087], ["Ca", 0.3203, 0.3508, 0.8175], ["Ca", 0.0192, 0.3625, 0.4465], ["O", 0.863, 0.038, 0.3716], ["O", 0.0116, 0.7508, 0.4759], ["Sc", 0.5716, 0.3803, 0.4757], ["Ca", 0.8868, 0.8706, 0.0924], ["O", 0.6312, 0.4376, 0.3323], ["O", 0.1169, 0.3182, 0.7812], ["Ca", 0.4216, 0.8388, 0.9886], ["Ca", 0.3418, 0.5115, 0.5273], ["Ca", 0.6647, 0.4144, 0.1238], ["O", 0.4321, 0.1173, 0.0796], ["O", 0.6246, 0.2271, 0.4744], ["O", 0.2531, 0.8945, 0.0411], ["O", 0.8079, 0.4389, 0.9785]]}, "run_times": ["r²SCAN and HSE06 on the channel's crystal in our DFT code (8 atoms): 8 s on 16 vCPUs (Intel Xeon).", "melt, quench and vibrations of the glass with PET-MAD, 6 runs (115 atoms): 2,684 to 2,909 s each on 4 vCPUs (AMD EPYC).", "r²SCAN relaxation of the glass in our DFT code, 6 runs (115 atoms): 146 to 559 s each on 16 vCPUs (AMD EPYC, Intel Xeon).", "levels of the glass in our DFT code, once with HSE06 and twice with dielectric-dependent PBE0, 6 runs (115 atoms): 338 to 557 s each on 16 vCPUs (AMD EPYC, Intel Xeon).", "melt and quench of the insulator on the channel with PET-MAD, 10 runs (295 atoms): 693 to 1,524 s each on 16 vCPUs (AMD EPYC, Intel Xeon).", "r²SCAN relaxation of the stack in our DFT code, 10 runs (391 atoms): 559 to 1,238 s each on 16 vCPUs (AMD EPYC, Intel Xeon)."]}